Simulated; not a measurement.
{"formula": "Ba3CuGa3", "space_group": "C2/m", "property": "Bader charges", "method": {"name": "r²SCAN, with Bader's analysis of the density", "program": "our DFT code", "known_error": "In our tests on over 100 crystals, our DFT code's and VASP's mean charges of an element differed by 0.01 e in the median, and by about 0.3 e at most, in perchlorates, where our DFT code's match a calculation with all the electrons."}, "notes": ["Sites are numbered by element in the order of the structure's list, and are given only where an element's atoms differ by 0.05 e or more.", "A Bader charge is not an oxidation state: in a salt it's usually smaller, and in an alloy it also counts how the atoms share the space.", "Our own script averages the atoms' charges, and gives any maximum of the density on a bond between two like atoms of a non-metal or metalloid to those atoms.", "Electrons between the atoms, as in an electride, count as an atom's unless the density has a maximum there."], "caution": "The crystal's structure or ground state is in some doubt; see the notes after the results.", "values": {"mean_charges_e": {"Ba": 1.1, "Cu": -0.63, "Ga": -0.89}, "charges_of_unlike_sites_e": {"Ga1": -0.55, "Ga2": -1.1, "Ga3": -1.03}, "mean_basin_volumes_Å3": {"Ba": 32.1, "Cu": 22.1, "Ga": 33.0}}, "structure": {"cell": {"a": 12.907, "b": 4.439, "c": 16.075, "beta": 109.34}, "sites": [["Ba", "4i", 0.0161, 0, 0.3904], ["Ba", "4i", 0.109, 0, 0.9238], ["Ba", "4i", 0.247, 0, 0.2377], ["Cu", "4i", 0.2892, 0, 0.6144], ["Ga", "4i", 0.2943, 0, 0.4608], ["Ga", "4i", 0.4033, 0, 0.9177], ["Ga", "4i", 0.4514, 0, 0.7637]], "relaxed_in": "r²SCAN", "starting_structure": "a calculated one from the Alexandria database"}, "ground_state": {"method": "r²SCAN", "program": "our DFT code", "energy_above_hull_meV_per_atom": 88, "magnetic_order": "antiferromagnetic"}, "notes_on_the_results": {"notes": ["The remaining notes are on the crystal's structure and ground state.", "Only some starts reach its moments, and DFT often gives such a metal moments that the real one lacks, so this one's may not be real."]}, "run_times": {"this_property": ["Our DFT code, r²SCAN single point with Bader charges, 2 runs (28 atoms, 120 k-points, spin-polarised): 8.4 to 9.1 min each on 16 vCPUs."]}}